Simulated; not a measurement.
{"formula": "Ge", "space_group": "P6_3/mmc", "property": "a calculation that gave no result", "of": {"calculation": "band gap's change with temperature"}, "method": {"name": "the non-adiabatic theory of Allen, Heine and Cardona, with r²SCAN's electrons and harmonic phonons from displaced atoms in a supercell", "program": "dft"}, "caution": "The crystal's structure or ground state is in some doubt; see the notes after the results.", "structure": {"cell": {"a": 3.996, "c": 6.603}, "sites": [["Ge", "4f", "1/3", "2/3", 0.063]], "relaxed_in": "r²SCAN", "starting_structure": "a calculated one from the Materials Project"}, "ground_state": {"method": "r²SCAN", "program": "dft", "energy_above_hull_meV_per_atom": 16, "magnetic_order": "none"}, "notes_on_the_results": {"notes": ["The long polar waves need the crystal's Born charges, which couldn't be had. In r²SCAN the crystal has no gap, or almost none, and so no permittivity.", "The remaining notes are on the crystal's structure and ground state.", "Another structure of this formula, a measured one (COD 9011999) in space group Fd-3m, lies 15 meV per atom below the crystal.", "In r²SCAN, a gap as narrow as this crystal's is often half the real one, or less."]}, "run_times": {"this_calculation": ["r²SCAN single point, 8 runs (4 atoms): from 5 s (600 k-points) to 13 s (2,890 k-points) on 4 vCPUs (AMD EPYC), summing to 85 s.", "The learned potential PET-OMAD, relaxation, and quasi-harmonic phonons in supercells (4-atom unit cell): 32 s on 4 vCPUs (Intel Xeon).", "r²SCAN single point with band energies, 7 runs (4 atoms, 600 k-points): from 10 s (bands at 188 k-points) to 11 s (bands at 218 k-points) on 4 vCPUs (AMD EPYC), summing to 71 s.", "The learned potential PET-MAD, relaxation, and quasi-harmonic phonons in supercells (4-atom unit cell): 69 s on 4 vCPUs (AMD EPYC).", "Together these used 17 vCPU-minutes."]}}